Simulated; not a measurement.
{"material": "amorphous B₂Ba₂O₅ on GaN", "family": "amorphous insulators on GaN and silicon carbide", "design": {"channel": "GaN", "host": "Ba", "guest": "B", "share": 0.5, "nitrogen": 0}, "what": "one cell of amorphous B₂Ba₂O₅", "formula": "Ba24B24O60", "method": "Quenched from the melt with the learned potential PET-MAD, which also gave the vibrations, and relaxed with its cell in r²SCAN (our DFT code). The gap with vibrations is from one snapshot, so its difference from the gap at rest is noisy. A gap is at Γ. It passes over one filled level for every 20 anions, and up to as many empty ones that are spread over fewer than ten atoms. The optical permittivity is from r²SCAN in VASP.", "check_against_measurements": {"summary": "Barriers for holes were compared with 18 photoemission values from three groups, mostly of simple oxides on GaN. A change of insulator within one group's values was 0.63 eV off, against 1.03 eV for predicting no change, but among the metal oxides alone it was hardly better than predicting no change. Barriers for electrons failed the same check (1.6 eV off, no better than no change), and oxynitrides, the interface's own dipole and the other properties are unchecked.", "properties": {"barrier for holes": {"bar": "missed, with an error in a change of 0.63 eV, where 0.5 was allowed and predicting no change gives 1.03", "least_change_taken_as_resolved": "0.65 eV"}}, "failed": {"barrier for electrons": "an error in a change of 1.63 eV, against a bar of 0.50 and 1.60 for predicting no change"}}, "known_limit": "Against 12 measured cases on GaN and SiC, ten of this method's conduction edges were within about 0.8 eV, as often high as low. MgO's was about 3 eV too low, and that of an oxide of Al and Ti 1.5 eV too high. So a change in the barrier for electrons between insulators was no better than predicting none.", "caveats": ["By our own rule, a cell is partly crystallised if its cations' strongest Bragg peak is over half a perfect crystal's. Glassy ones have 0.15 to 0.4 of it, and some lie between.", "The hybrid's gaps of these glasses can miss those of real films by about 2 eV either way. Silica's is 9.9 eV against a measured 8.9 (Afanas'ev and Stesmans, 2000), and MgO's barriers on GaN are 2.3 eV for holes and 0.1 for electrons, against a measured 1.2 and 2.8 (Supardan and colleagues, 2019)."], "quench_ps": 14.1, "partly_crystallised": false, "density_g_cm3": 4.252, "optical_permittivity_zz": 2.792, "gap_ev": {"r2scan": 3.884, "hse06": 4.913, "dielectric_dependent_pbe0": 6.638, "dielectric_dependent_pbe0_with_vibrations": 6.155}, "cations": {"B": {"anions_around": 3.0, "median_bond_angstrom": 1.373}, "Ba": {"anions_around": 7.083, "median_bond_angstrom": 2.76}}, "largest_force_left_ev_angstrom": 0.016, "structure_from_learned_potential": {"lattice_angstrom": [[12.267, 0.0, 0.0], [0.0, 12.267, 0.0], [0.0, 0.0, 12.267]], "sites_fractional": [["Ba", 0.775, 0.3501, 0.0598], ["O", 0.809, 0.5478, 0.9774], ["O", 0.0827, 0.3947, 0.7168], ["Ba", 0.4598, 0.6699, 0.7549], ["B", 0.6027, 0.8791, 0.829], ["Ba", 0.4298, 0.5936, 0.342], ["O", 0.5921, 0.9287, 0.2974], ["B", 0.0251, 0.75, 0.4164], ["B", 0.92, 0.1721, 0.1181], ["O", 0.7859, 0.5066, 0.348], ["B", 0.5319, 0.3785, 0.8809], ["O", 0.9302, 0.7207, 0.4638], ["Ba", 0.9981, 0.2118, 0.8644], ["B", 0.8053, 0.9462, 0.45], ["B", 0.0871, 0.9706, 0.8643], ["B", 0.8536, 0.5272, 0.2568], ["Ba", 0.0595, 0.007, 0.3071], ["Ba", 0.7028, 0.4088, 0.6969], ["B", 0.2687, 0.1563, 0.9485], ["O", 0.5084, 0.8814, 0.7718], ["O", 0.2079, 0.924, 0.456], ["O", 0.9948, 0.3744, 0.0059], ["O", 0.1358, 0.3343, 0.1394], ["Ba", 0.3719, 0.917, 0.2802], ["O", 0.2947, 0.7565, 0.4011], ["O", 0.8452, 0.9704, 0.5489], ["B", 0.6498, 0.2214, 0.4984], ["O", 0.3954, 0.1059, 0.3712], ["O", 0.6391, 0.2319, 0.6077], ["O", 0.1144, 0.2217, 0.2952], ["O", 0.1686, 0.9352, 0.1353], ["O", 0.8965, 0.3735, 0.7629], ["O", 0.9577, 0.5013, 0.2602], ["O", 0.3196, 0.7243, 0.1368], ["Ba", 0.3217, 0.9583, 0.6534], ["O", 0.0363, 0.1672, 0.1222], ["Ba", 0.6063, 0.608, 0.0004], ["O", 0.6521, 0.4021, 0.2613], ["O", 0.5624, 0.1742, 0.4367], ["B", 0.6759, 0.4671, 0.3517], ["O", 0.6141, 0.4968, 0.435], ["Ba", 0.8496, 0.8979, 0.9453], ["O", 0.1005, 0.6804, 0.732], ["Ba", 0.2783, 0.4078, 0.7989], ["B", 0.094, 0.2407, 0.1895], ["Ba", 0.301, 0.8724, 0.9663], ["O", 0.2692, 0.5901, 0.6983], ["Ba", 0.1242, 0.5438, 0.5429], ["O", 0.5875, 0.7492, 0.3769], ["B", 0.2123, 0.685, 0.7279], ["O", 0.6524, 0.7722, 0.848], ["O", 0.0811, 0.9052, 0.9621], ["B", 0.0746, 0.9237, 0.0791], ["O", 0.4587, 0.371, 0.2775], ["O", 0.7997, 0.5749, 0.1675], ["Ba", 0.1478, 0.6101, 0.218], ["O", 0.8688, 0.2149, 0.207], ["O", 0.3634, 0.2768, 0.6302], ["O", 0.4408, 0.3236, 0.9175], ["O", 0.1844, 0.0005, 0.8238], ["O", 0.6594, 0.9691, 0.8601], ["O", 0.5058, 0.9415, 0.078], ["B", 0.5551, 0.3433, 0.232], ["O", 0.5207, 0.4775, 0.8291], ["O", 0.5703, 0.2692, 0.1501], ["O", 0.7407, 0.2425, 0.4395], ["Ba", 0.9231, 0.3235, 0.39], ["O", 0.9259, 0.682, 0.0586], ["B", 0.7271, 0.7228, 0.7685], ["B", 0.0947, 0.3941, 0.0466], ["B", 0.9744, 0.3934, 0.6833], ["Ba", 0.9895, 0.8508, 0.6505], ["O", 0.3367, 0.0969, 0.9976], ["O", 0.989, 0.9951, 0.8171], ["B", 0.4751, 0.0961, 0.4467], ["Ba", 0.8464, 0.7953, 0.2346], ["O", 0.685, 0.6378, 0.7111], ["B", 0.5867, 0.879, 0.091], ["O", 0.9726, 0.9249, 0.1236], ["B", 0.2125, 0.8138, 0.4448], ["O", 0.4516, 0.1324, 0.7462], ["O", 0.4331, 0.5667, 0.1197], ["O", 0.8467, 0.975, 0.3513], ["B", 0.4151, 0.2068, 0.6854], ["Ba", 0.5451, 0.1368, 0.9514], ["O", 0.8657, 0.1457, 0.0249], ["B", 0.3861, 0.6603, 0.0748], ["O", 0.2414, 0.4932, 0.3732], ["O", 0.041, 0.7745, 0.3104], ["Ba", 0.7353, 0.665, 0.5071], ["O", 0.208, 0.2303, 0.9109], ["O", 0.479, 0.0195, 0.526], ["Ba", 0.6881, 0.1153, 0.2713], ["O", 0.7061, 0.8809, 0.452], ["Ba", 0.3069, 0.2974, 0.4027], ["O", 0.1178, 0.7555, 0.4869], ["O", 0.6347, 0.3333, 0.895], ["O", 0.8271, 0.7666, 0.7585], ["B", 0.8518, 0.6028, 0.0634], ["Ba", 0.6522, 0.0225, 0.6417], ["B", 0.6228, 0.8534, 0.3709], ["O", 0.669, 0.8164, 0.09], ["O", 0.2717, 0.7778, 0.7484], ["O", 0.1653, 0.4718, 0.0083], ["Ba", 0.9981, 0.5562, 0.8737], ["O", 0.9459, 0.418, 0.578], ["O", 0.4153, 0.6888, 0.9688], ["Ba", 0.3506, 0.3723, 0.0971]]}, "structure_after_r2scan": {"lattice_angstrom": [[11.853, -0.122, -0.417], [-0.122, 12.524, -0.226], [-0.417, -0.226, 11.899]], "sites_fractional": [["Ba", 0.7611, 0.363, 0.0615], ["O", 0.817, 0.5569, 0.9958], ["O", 0.0489, 0.3425, 0.6609], ["Ba", 0.39, 0.6938, 0.7451], ["B", 0.5852, 0.8974, 0.8207], ["Ba", 0.4547, 0.5694, 0.3324], ["O", 0.601, 0.8921, 0.2588], ["B", 0.0696, 0.7498, 0.4215], ["B", 0.8988, 0.1774, 0.1311], ["O", 0.8096, 0.4789, 0.3674], ["B", 0.5134, 0.4037, 0.8508], ["O", 0.9597, 0.7247, 0.4377], ["Ba", 0.9855, 0.2085, 0.8677], ["B", 0.8289, 0.959, 0.4087], ["B", 0.0926, 0.9891, 0.8852], ["B", 0.8883, 0.505, 0.2894], ["Ba", 0.0962, 0.0111, 0.3296], ["Ba", 0.6843, 0.4307, 0.6758], ["B", 0.2425, 0.1342, 0.8885], ["O", 0.4714, 0.9004, 0.8103], ["O", 0.1769, 0.9237, 0.531], ["O", 0.9795, 0.3625, 0.0203], ["O", 0.1335, 0.3273, 0.1591], ["Ba", 0.3622, 0.8591, 0.3369], ["O", 0.3364, 0.8085, 0.5573], ["O", 0.8744, 0.0002, 0.508], ["B", 0.5889, 0.225, 0.4741], ["O", 0.3339, 0.0732, 0.3712], ["O", 0.5391, 0.2845, 0.5587], ["O", 0.0986, 0.2263, 0.3195], ["O", 0.2105, 0.9339, 0.1668], ["O", 0.8846, 0.3647, 0.7676], ["O", 0.9959, 0.487, 0.3137], ["O", 0.3562, 0.7122, 0.171], ["Ba", 0.3415, 0.011, 0.6676], ["O", 0.0178, 0.1687, 0.1355], ["Ba", 0.6128, 0.6193, 0.9555], ["O", 0.6565, 0.3927, 0.2656], ["O", 0.51, 0.1704, 0.3968], ["B", 0.6932, 0.4545, 0.3613], ["O", 0.6335, 0.4915, 0.4439], ["Ba", 0.8174, 0.9362, 0.9752], ["O", 0.022, 0.6695, 0.715], ["Ba", 0.2649, 0.3785, 0.7519], ["B", 0.0809, 0.2417, 0.2089], ["Ba", 0.3643, 0.8975, 0.0106], ["O", 0.1981, 0.5839, 0.7387], ["Ba", 0.0925, 0.5318, 0.5282], ["O", 0.5908, 0.7483, 0.3861], ["B", 0.138, 0.6802, 0.7392], ["O", 0.6334, 0.7922, 0.8238], ["O", 0.1465, 0.9457, 0.978], ["B", 0.1183, 0.9298, 0.092], ["O", 0.4549, 0.3653, 0.2668], ["O", 0.8374, 0.5487, 0.1923], ["Ba", 0.1671, 0.5865, 0.2153], ["O", 0.8514, 0.2289, 0.2185], ["O", 0.3563, 0.2352, 0.6178], ["O", 0.4362, 0.3283, 0.8795], ["O", 0.1586, 0.0611, 0.8271], ["O", 0.657, 0.9835, 0.8241], ["O", 0.594, 0.9657, 0.0797], ["B", 0.5529, 0.3392, 0.2241], ["O", 0.4806, 0.4893, 0.7872], ["O", 0.5645, 0.2681, 0.1362], ["O", 0.6997, 0.2173, 0.4649], ["Ba", 0.9107, 0.2822, 0.429], ["O", 0.9821, 0.6358, 0.0934], ["B", 0.7041, 0.7494, 0.7398], ["B", 0.0862, 0.3826, 0.063], ["B", 0.9416, 0.3816, 0.6718], ["Ba", 0.9967, 0.8639, 0.6546], ["O", 0.3448, 0.0951, 0.9157], ["O", 0.9833, 0.9766, 0.849], ["B", 0.4404, 0.0778, 0.4185], ["Ba", 0.8973, 0.7842, 0.2281], ["O", 0.6999, 0.6412, 0.7258], ["B", 0.6305, 0.8825, 0.1425], ["O", 0.0098, 0.9171, 0.1166], ["B", 0.2251, 0.8252, 0.5387], ["O", 0.5252, 0.1525, 0.6956], ["O", 0.4387, 0.5517, 0.1021], ["O", 0.8561, 0.9845, 0.3048], ["B", 0.4694, 0.2224, 0.6297], ["Ba", 0.5524, 0.1522, 0.9155], ["O", 0.8347, 0.1424, 0.0361], ["B", 0.4008, 0.6538, 0.0831], ["O", 0.2659, 0.5001, 0.3994], ["O", 0.1095, 0.7794, 0.3238], ["Ba", 0.771, 0.664, 0.5163], ["O", 0.2051, 0.2346, 0.9038], ["O", 0.4903, 0.0008, 0.4803], ["Ba", 0.6704, 0.1096, 0.2473], ["O", 0.7398, 0.8763, 0.4163], ["Ba", 0.3084, 0.2994, 0.4012], ["O", 0.1479, 0.7373, 0.5155], ["O", 0.6266, 0.3914, 0.8845], ["O", 0.7633, 0.8168, 0.6783], ["B", 0.8839, 0.5811, 0.0898], ["Ba", 0.6788, 0.0078, 0.608], ["B", 0.6423, 0.8351, 0.3524], ["O", 0.6968, 0.8026, 0.1093], ["O", 0.1913, 0.7774, 0.7606], ["O", 0.157, 0.4571, 0.024], ["Ba", 0.9977, 0.5398, 0.8791], ["O", 0.8904, 0.4384, 0.5859], ["O", 0.4131, 0.6994, 0.98], ["Ba", 0.3466, 0.3517, 0.0637]]}, "run_times": ["r²SCAN and HSE06 on the channel's crystal in our DFT code (4 atoms): 11 s on 16 vCPUs (Intel Xeon).", "melt, quench and vibrations of the glass with PET-MAD, 6 runs (108 atoms): 2,261 to 2,433 s each on 4 vCPUs (AMD EPYC).", "r²SCAN relaxation of the glass in our DFT code, 6 runs (108 atoms): 517 to 604 s each on 16 vCPUs (AMD EPYC).", "levels of the glass in our DFT code, once with HSE06 and twice with dielectric-dependent PBE0, 6 runs (108 atoms): 249 to 600 s each on 16 vCPUs (AMD EPYC, Intel Xeon).", "melt and quench of the insulator on the channel with PET-MAD, 10 runs (294 atoms): 1,033 to 1,606 s each on 16 vCPUs (AMD EPYC).", "r²SCAN relaxation of the stack in our DFT code, 10 runs (384 atoms): 572 to 1,933 s each on 16 vCPUs (AMD EPYC, Intel Xeon)."]}